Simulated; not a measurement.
{"property": "how strain changes a hop's barrier", "host": "rhombohedral LaAlO3", "formula": "LaAlO3", "defect": "S on a site of O paired with a vacancy of O", "symbol": "S_O–v_O", "method": "Plane-wave PAW DFT, in a supercell of 160 sites with one k-point away from Γ, Gaussian smearing of 0.01 eV and no symmetry, at 0 K and without vibrations, dispersion or spin–orbit coupling. The starts are the lowest form and the highest saddle of the lowest path for long-range travel that a search with elastic bands had found in r²SCAN, without strain and with an older build. That path keeps the vacancy within 4.6 Å of the guest. r²SCAN relaxed the atoms to 0.005 eV/Å without strain, and to 0.01 at each strain of the series. The saddle, to twice those forces, came from a minimum-mode search that tested its curvature and order once but not its ends, and was mostly followed by relaxations across that mode and our own Newton steps along it. HSE06 and PBEsol each moved the atoms again, without strain. Each method has its own lattice and elastic constants, and its cutoff's middle is 570 eV in r²SCAN, 510 eV in HSE06 and 510 eV in PBEsol. Each relaxed cell was searched for lower electronic states. A strained one starts from the unstrained structure and magnetic order, so another form may come lower under strain. Dipoles come from the stress less the perfect supercell's, averaged over the defect's own symmetry. Charged formation energies have Kumagai and Oba's correction, with r²SCAN's static permittivity and its slope in the strain. Their dipoles take the band edge's own slope, in place of the program's estimated offset. A barrier is a plain difference of energies.", "known_error": "This kind missed its check against measurements. The main methods missed five measured migration volumes, all small, by 93% of their mean size on average. Only one was in a host with a gap, germanium, where r²SCAN has the right sign but over twice the size. No saddle's anisotropy was checked. A migration volume can depend on the supercell's size, mostly in oxides and Ge. In r²SCAN a larger supercell changed 13 of 77 migration volumes by over 10% and 0.5 Å³, with a median of 19% among those. Ten of them were among the 32 in oxides, and two among the five in Ge.", "definitions": "Strain and stress are positive in tension. The conventional cell's a lies along x and its b in the plane of x and y, and tensors are listed as xx, yy, zz, yz, xz and xy. The elastic dipole is minus the formation energy's slope in the strain, with the atoms' chemical potentials fixed. The relaxation volume is that energy's slope in the pressure, where 1 Å³ is 6.24 meV/GPa. It's the crystal's change of volume at a fixed number of sites. An atom's listed neighbours are only its nearest, and may leave out bonds that are over about a tenth longer. So these volumes and the series leave out the new site that a vacancy's atom may take elsewhere, which its formation volume and enthalpy would include. A charged defect's values depend on where its electrons go, and have the Fermi level tied to the valence band's top unless they name the conduction band. Where a strain splits either edge, dipoles and slopes take its mean. The barrier is the saddle's energy over the lowest form's, which needn't lie beside it, and leaves out the defect's formation. The migration dipole is the saddle's less the mean over the lowest form's orientations, and a positive migration volume means that pressure raises the barrier. Under biaxial strain the crystal is a film on the named plane with a free face, and under uniaxial stress a bar along the named direction with free sides, both by linear elasticity. Slopes are for the printed orientation under each equivalent plane or direction. The series takes at each sign the one that lowers the energy most, as if the defect could turn, and does so for the form and the saddle separately, so it gives the easiest copy of this hop, which needn't be enough for long-range travel. The barrier's slopes hold only while a strain splits the lowest form's orientations by less than kT.", "notes": ["This host's stress is far from linear in a strain of 1%, so its elastic constants, and the volumes and slopes that rest on them, are rough.", "Another saddle on the path lay within 0.15 eV of this one, and could become the highest under strain.", "Another form lay within 0.15 eV of the lowest, and could fall below it under strain.", "This charge needn't be the stable one at a given Fermi level.", "The series has no value for the lowest form at a biaxial strain of -2% and a biaxial strain of -1%, since the whole supercell distorted, so the strained host may not be stable around it.", "The test that the saddle is of first order didn't settle.", "At a uniaxial strain of +1% in r²SCAN, the saddle may have changed its form, as its energy is 18 meV higher than the stresses account for.", "The series has no value for the saddle at a biaxial strain of -2% and a biaxial strain of -1%, since the whole supercell distorted, so the strained host may not be stable around it."], "host_crystal": {"space_group": "R-3c", "a_b_c_Å": {"r²SCAN": [5.369, 5.369, 13.111], "HSE06": [5.359, 5.359, 13.07], "PBEsol": [5.354, 5.354, 13.05]}, "volume_per_atom_Å3": {"r²SCAN": 10.91, "HSE06": 10.83, "PBEsol": 10.8}, "bulk_modulus_GPa": {"r²SCAN": 200, "HSE06": 200, "PBEsol": 195}, "elastic_constants_in_r²SCAN_GPa": {"C11": 335, "C12": 164, "C13": 95, "C14": 47, "C24": -47, "C33": 427, "C44": 114, "C56": 47, "C66": 86}, "band_gap_eV": {"r²SCAN": 4.39, "HSE06": 5.46, "PBEsol": 3.94}, "gap_under_pressure_meV_per_GPa": {"r²SCAN": -5.9, "HSE06": -9.1, "PBEsol": -7.3}}, "lowest_form": {"charge": 2, "net_spin_μB": 0, "structure_in_r²SCAN": {"point_group_within_0.1_Å": "1", "in_words": "One S has 2 Al at 2.15 to 2.25 Å and 4 La at 2.74 to 2.92 Å, and lies 0.25 Å from a site of O, which in the perfect crystal has 6 neighbours at a mean 2.42 Å. A site of O, which in the perfect crystal has 6 neighbours at a mean 2.42 Å, is empty, with 2 Al at 2.06 to 2.17 Å and 4 La at 2.72 to 2.96 Å from its middle. The host's other largest moves are Al by 0.40 Å.", "nearest_atoms_Å": ["S -0.63 0.32 1.00", "Al 2.17 0.37 -2.18", "Al -0.78 -1.61 0.05", "Al -0.61 2.07 2.41", "La -0.67 2.07 -1.11", "La -0.70 -1.27 -3.28", "La 2.17 0.37 1.28", "La -3.46 0.33 1.20", "La -0.61 -1.25 3.46", "La 2.12 -2.88 -1.00"]}, "Bader_charges_and_volumes_in_r²SCAN": "S -1.45 e and 20.2 Å³; the perfect host's Al +2.60 e and 3.0 Å³; the perfect host's La +2.14 e and 16.6 Å³; the perfect host's O -1.58 e and 11.6 Å³", "elastic_dipole_eV": {"r²SCAN": [17.3, 25.1, 19.9, 3.5, 3.9, 0.6], "HSE06": [17.2, 25.4, 19.8, 3.6, 3.6, 0.8], "PBEsol": [16.3, 23.6, 19.0, 3.5, 3.3, 0.9]}, "relaxation_volume_Å3": {"r²SCAN": 16.6, "HSE06": 16.6, "PBEsol": 16.1}, "relaxation_volume_with_the_Fermi_level_at_the_conduction_band_Å3": {"r²SCAN": 14.7, "HSE06": 13.7, "PBEsol": 13.8}}, "saddle": {"charge": 2, "net_spin_μB": 0, "structure_in_r²SCAN": {"point_group_within_0.1_Å": "1", "in_words": "One S lies between the sites, with 1 Al at 2.08 Å and 2 La at 2.55 to 2.60 Å. A site of O, which in the perfect crystal has 6 neighbours at a mean 2.42 Å, is empty, with 1 Al at 2.04 Å, 1 Al at 2.21 Å, 1 La at 2.60 Å, 1 La at 2.76 Å and 2 La at 3.09 to 3.15 Å from its middle. A site of O, which in the perfect crystal has 6 neighbours at a mean 2.42 Å, is empty, with 1 Al at 2.03 Å, 1 Al at 2.23 Å, 1 La at 2.75 Å and 3 La at 2.92 to 2.99 Å from its middle. The host's other largest moves are La by 0.48 Å, Al by 0.42 Å, O by 0.36 Å and La by 0.35 Å.", "nearest_atoms_Å": ["S 0.14 0.16 -0.04", "Al -0.56 1.92 2.24", "Al 2.17 0.34 -2.20", "Al -0.81 -1.69 0.03", "O -1.96 0.93 3.03", "La -0.80 2.16 -1.31", "La -3.37 0.24 1.07", "La 2.36 0.22 1.30", "La -0.68 -1.31 -3.30", "La -0.60 -1.36 3.36", "La 2.12 -2.92 -1.05"]}, "Bader_charges_and_volumes_in_r²SCAN": "S -1.41 e and 22.4 Å³", "elastic_dipole_eV": {"r²SCAN": [20.6, 31.4, 18.5, -5.6, 8.8, 6.5], "HSE06": [19.6, 31.7, 19.3, -5.7, 9.0, 7.3], "PBEsol": [17.5, 29.9, 19.2, -5.1, 8.3, 7.1]}, "relaxation_volume_Å3": {"r²SCAN": 18.9, "HSE06": 18.9, "PBEsol": 18.3}, "relaxation_volume_with_the_Fermi_level_at_the_conduction_band_Å3": {"r²SCAN": 17.0, "HSE06": 16.0, "PBEsol": 15.9}}, "hop": {"largest_moves_between_its_ends": "S by (1.2, -0.7, -1.9) Å", "barrier_eV": {"r²SCAN": 1.25, "HSE06": 1.25, "PBEsol": 1.23}, "migration_dipole_eV": {"r²SCAN": [-0.6, 10.2, -1.4, -5.6, 8.8, 6.5], "HSE06": [-1.7, 10.5, -0.5, -5.7, 9.0, 7.3], "PBEsol": [-2.4, 9.9, 0.2, -5.1, 8.3, 7.1]}, "migration_volume_Å3": {"r²SCAN": 2.3, "HSE06": 2.3, "PBEsol": 2.2}, "slopes_of_the_barrier": {"meV_per_%_of_biaxial_strain": {"(0 0 1)": {"r²SCAN": -103, "HSE06": -90, "PBEsol": -75}}, "meV_per_%_of_strain_under_uniaxial_stress": {"[1 0 0]": {"r²SCAN": 25, "HSE06": 39, "PBEsol": 49}, "[1 1 0]": {"r²SCAN": -86, "HSE06": -98, "PBEsol": -78}, "[0 1 0]": {"r²SCAN": -8, "HSE06": 0, "PBEsol": 0}}}, "classical_rates_with_an_assumed_prefactor_of_1e13_per_s": {"at_400_°C": {"log10_of_hops_per_s": {"r²SCAN": 3.6, "HSE06": 3.6, "PBEsol": 3.8}, "factor_at_1_GPa_of_pressure": {"r²SCAN": 0.78, "HSE06": 0.78, "PBEsol": 0.79}, "range_of_the_methods_in_decades": 0.2}}}, "agreement_of_the_methods": "Each of the defect's volumes and slopes has 3 methods. Of the 9 that aren't close to zero, they differ on the sign of 1 (the uniaxial slope for the barrier on [0 1 0]), and their range is a median 7% of the largest size.", "series_in_r²SCAN": {"hydrostatic_pressure": {"volume_change_%": [-1.5, 0.0, 1.5], "pressure_GPa": [3.11, 0.0, -2.89], "lowest_form": {"mean_distance_from_S_to_its_2_nearest_Al_Å": [2.184, 2.2, 2.215], "mean_distance_from_an_empty_site_of_O_to_its_neighbours_Å": [2.578, 2.594, 2.611]}, "saddle": {"mean_distance_from_S_to_its_1_nearest_Al_Å": [2.065, 2.075, 2.084], "mean_distance_from_an_empty_site_of_O_to_its_neighbours_Å": [2.627, 2.643, 2.659]}, "barrier_eV": [1.291, 1.25, 1.208]}, "biaxial_strain_on_(0 0 1)": {"strain_%": [-2.0, -1.0, 0.0, 1.0, 2.0], "stress_GPa": [-9.87, -4.75, 0.0, 4.41, 8.51], "volume_change_per_unit_strain": 1.56, "lowest_form": {"mean_distance_from_S_to_its_2_nearest_Al_Å": [null, null, 2.2, 2.218, 2.238], "mean_distance_from_an_empty_site_of_O_to_its_neighbours_Å": [null, null, 2.594, 2.616, 2.639]}, "saddle": {"mean_distance_from_S_to_its_1_nearest_Al_Å": [null, null, 2.075, 2.086, 2.097], "mean_distance_from_an_empty_site_of_O_to_its_neighbours_Å": [null, null, 2.643, 2.662, 2.681]}, "barrier_eV": [null, null, 1.25, 1.148, 1.036]}, "uniaxial_stress_along_[1 0 0]_unless_another_is_named": {"strain_%": [-1.0, 0.0, 1.0], "stress_GPa": [-2.92, 0.0, 3.09], "volume_change_per_unit_strain": 0.35, "lowest_form": {"direction": ["[1 0 0]", null, "[0 1 0]"], "mean_distance_from_S_to_its_2_nearest_Al_Å": [2.207, 2.2, 2.209], "mean_distance_from_an_empty_site_of_O_to_its_neighbours_Å": [2.593, 2.594, 2.603]}, "saddle": {"direction": ["[1 0 0]", null, "[1 1 0]"], "mean_distance_from_S_to_its_1_nearest_Al_Å": [2.072, 2.075, 2.08], "mean_distance_from_an_empty_site_of_O_to_its_neighbours_Å": [2.641, 2.643, 2.647]}, "barrier_eV": [1.308, 1.25, 1.226]}}, "run_times": ["r²SCAN relaxation and search for lower states of the perfect supercell, in the DFT code (160 atoms): 339 s on 8 vCPUs (AMD EPYC).", "r²SCAN relaxation and search for lower states, in the DFT code (159 atoms): 301 s on 8 vCPUs (AMD EPYC 9755).", "r²SCAN relaxations and searches for lower states under strain of the perfect supercell, in the DFT code, 5 runs (160 atoms): 477 to 950 s each on 8 vCPUs (AMD EPYC).", "r²SCAN relaxations and searches for lower states under strain, in the DFT code (159 atoms): 1,986 s on 8 vCPUs (AMD EPYC 9755).", "r²SCAN saddle search and search for lower states, in the DFT code (159 atoms): 1,338 s on 8 vCPUs (AMD EPYC 9755).", "r²SCAN saddle searches and searches for lower states under strain, in the DFT code (159 atoms): 3,216 s on 8 vCPUs (AMD EPYC 9755).", "HSE06 relaxation and search for lower states of the perfect supercell, in the DFT code (160 atoms): 37 s on one H200.", "HSE06 relaxation and search for lower states, in the DFT code (159 atoms): 35 s on one H100.", "HSE06 saddle search and search for lower states, in the DFT code (159 atoms): 35 s on one H100.", "PBEsol relaxation and search for lower states of the perfect supercell, in the DFT code (160 atoms): 165 s on 8 vCPUs (AMD EPYC).", "PBEsol relaxation and search for lower states, in the DFT code (159 atoms): 180 s on 8 vCPUs (AMD EPYC 9755).", "PBEsol saddle search and search for lower states, in the DFT code (159 atoms): 225 s on 8 vCPUs (AMD EPYC 9755)."]}